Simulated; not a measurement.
{"formula": "Na2BiF6", "space_group": "P4_2/mnm", "property": "Bader charges", "method": {"name": "r²SCAN, with Bader's analysis of the density", "program": "our DFT code", "known_error": "In our tests on over 100 crystals, our DFT code's and VASP's mean charges of an element differed by 0.01 e in the median, and by about 0.3 e at most, in perchlorates, where our DFT code's match a calculation with all the electrons."}, "notes": ["A Bader charge is not an oxidation state: in a salt it's usually smaller, and in an alloy it also counts how the atoms share the space.", "Our own script averages the atoms' charges, and gives any maximum of the density on a bond between two like atoms of a non-metal or metalloid to those atoms.", "The values leave out spin–orbit coupling.", "The remaining notes are on the crystal's structure and ground state.", "r²SCAN can choose the wrong magnetic order, or give one to a crystal that really has none."], "caution": "The crystal's structure or ground state is in some doubt; see the notes after the results.", "structure": {"cell": {"a": 5.161, "c": 10.442}, "sites": [["Na", "4e", 0, 0, 0.3349], ["Bi", "2a", 0, 0, 0], ["F", "4f", 0.2933, 0.2933, 0], ["F", "8j", 0.3086, 0.3086, 0.3449]], "relaxed_in": "r²SCAN", "starting_structure": "a calculated one from the Open Quantum Materials Database"}, "values": {"mean_charges_e": {"Na": 0.91, "Bi": 2.55, "F": -0.73}, "mean_basin_volumes_Å3": {"Na": 8.2, "Bi": 14.9, "F": 17.9}}, "ground_state": {"method": "r²SCAN", "program": "our DFT code", "energy_above_hull_meV_per_atom": 61, "magnetic_order": "ferromagnetic", "kind_of_order_is_decided_in_this_method": false}, "notes_on_the_results": {"notes": ["The remaining notes are on the crystal's structure and ground state.", "The magnetic order is undecided, since a rougher run with opposed spins, which are slight within the atomic spheres, ended near or below parallel spins and wasn't followed up.", "In r²SCAN, a gap as narrow as this crystal's is often half the real one, or less.", "By the formula's charges, its Bi has a partly filled s shell, so in the real crystal those ions may split into two valences, and have no moments. In our tests the lowest forms of BaBiO₃, SrBiO₃ and BiO₂ had two Bi sites and no moments."]}, "run_times": {"this_property": ["Our DFT code, r²SCAN single point with Bader charges (18 atoms, 150 k-points, spin-polarised): 25 s on 16 vCPUs (Intel Xeon)."]}}